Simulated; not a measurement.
{"series": "dissociative adsorption, as the site changes (reaction: AsH₃(g) → AsH₂* + H*; crystal: GaAs; face: (001)-β2(2×4); cover of the other sites: none)", "what_changes": "the site", "about": "These values are gathered from the members' own records, and the series may have further members that aren't given here. A pair of members is compared in the methods that have both. The methods disagree on it if two put it in opposite orders, each by more than any stated margin, and it's otherwise too close to tell if one is within that margin. Signs are counted likewise. A percentage is null where the mean size is within the margin. Agreement between methods doesn't show that they're right.", "quantities": [{"quantity": "the barrier from the lowest earlier minimum on the surface to the saddle, in eV"}, {"quantity": "the largest rise on the whole way from the reactants to the products, any desorption included, in eV"}, {"quantity": "the saddle's energy from the gas, in eV"}, {"quantity": "the adsorption energy, in eV", "methods_and_checks": ["Plane-wave PAW DFT on slabs in the DFT code, with no zero-point terms. A learned potential proposed the structures, r²SCAN+rVV10 converged them, and any other method is a single point on those. This sort of step missed our check against measurements. Against 3 measured activation energies of hydrides' and HCl's sticking on Si(001) and Ge(001), with zero-point terms added and the lowest of our mechanisms for each, r²SCAN+rVV10 was off by 0.33 eV on average (98% of their mean size), and too low in each. On the same structures the error was 0.26 eV (77%) in HSE06-D3(BJ), 0.21 eV (62%) in rev-vdW-DF2, 0.19 eV (57%) in RPBE. An apparent activation energy of sticking is only a rough measure of the saddle's energy from the gas. RPBE has no dispersion term, so can put a state that dispersion binds, as it does a large adsorbed molecule, far too high. The methods' agreement is therefore also counted without it."], "members": [{"member": "at a threefold atom at the trench's edge and the dimer atom that it bears (bare Ga and bare As)", "r²SCAN+rVV10": -0.68, "HSE06-D3(BJ)": -0.87, "rev-vdW-DF2": -0.52, "RPBE": -0.04, "ωB97M-V": -0.69}, {"member": "at the two atoms of one dimer (bare As and bare As)", "note": "Its own record lists a doubt. ", "r²SCAN+rVV10": -0.68, "HSE06-D3(BJ)": -0.87, "rev-vdW-DF2": -0.52, "RPBE": -0.05}], "agreement": {"margin": 0.03, "all methods but RPBE": {"on_each_member's_sign": {"agree": 2, "disagree": 0}, "on_each_pair's_order": {"agree": 0, "disagree": 0, "too_close_to_tell": 1}}, "all methods": {"on_each_member's_sign": {"agree": 2, "disagree": 0}, "on_each_pair's_order": {"agree": 0, "disagree": 0, "too_close_to_tell": 1}}, "HSE06-D3(BJ) against r²SCAN+rVV10": {"on_each_member's_sign": {"agree": 2, "disagree": 0}, "on_each_pair's_order": {"agree": 0, "disagree": 0, "too_close_to_tell": 1}, "mean_difference": -0.19, "mean_absolute_difference_as_percent_of_the_mean_size": 27.9, "mean_absolute_difference_in_changes_between_members_as_percent_of_their_mean_size": null}, "rev-vdW-DF2 against r²SCAN+rVV10": {"on_each_member's_sign": {"agree": 2, "disagree": 0}, "on_each_pair's_order": {"agree": 0, "disagree": 0, "too_close_to_tell": 1}, "mean_difference": 0.16, "mean_absolute_difference_as_percent_of_the_mean_size": 23.5, "mean_absolute_difference_in_changes_between_members_as_percent_of_their_mean_size": null}, "RPBE against r²SCAN+rVV10": {"on_each_member's_sign": {"agree": 2, "disagree": 0}, "on_each_pair's_order": {"agree": 0, "disagree": 0, "too_close_to_tell": 1}, "mean_difference": 0.635, "mean_absolute_difference_as_percent_of_the_mean_size": 93.4, "mean_absolute_difference_in_changes_between_members_as_percent_of_their_mean_size": null}}}, {"quantity": "the reaction energy, in eV", "methods_and_checks": ["Plane-wave PAW DFT on slabs in the DFT code, with no zero-point terms. A learned potential proposed the structures, r²SCAN+rVV10 converged them, and any other method is a single point on those. This sort of step missed our check against measurements. Against 3 measured activation energies of hydrides' and HCl's sticking on Si(001) and Ge(001), with zero-point terms added and the lowest of our mechanisms for each, r²SCAN+rVV10 was off by 0.33 eV on average (98% of their mean size), and too low in each. On the same structures the error was 0.26 eV (77%) in HSE06-D3(BJ), 0.21 eV (62%) in rev-vdW-DF2, 0.19 eV (57%) in RPBE. An apparent activation energy of sticking is only a rough measure of the saddle's energy from the gas. RPBE has no dispersion term, so can put a state that dispersion binds, as it does a large adsorbed molecule, far too high. The methods' agreement is therefore also counted without it."], "members": [{"member": "at a threefold atom at the trench's edge and the dimer atom that it bears (bare Ga and bare As)", "r²SCAN+rVV10": -0.96, "HSE06-D3(BJ)": -1.17, "rev-vdW-DF2": -0.75, "RPBE": -0.29, "ωB97M-V": -1.04}, {"member": "at the two atoms of one dimer (bare As and bare As)", "note": "Its own record lists a doubt. ", "r²SCAN+rVV10": -0.55, "HSE06-D3(BJ)": -0.76, "rev-vdW-DF2": -0.4, "RPBE": 0.18}], "agreement": {"margin": 0.03, "all methods but RPBE": {"on_each_member's_sign": {"agree": 2, "disagree": 0}, "on_each_pair's_order": {"agree": 1, "disagree": 0}}, "all methods": {"on_each_member's_sign": {"agree": 1, "disagree": 1}, "on_each_pair's_order": {"agree": 1, "disagree": 0}}, "HSE06-D3(BJ) against r²SCAN+rVV10": {"on_each_member's_sign": {"agree": 2, "disagree": 0}, "on_each_pair's_order": {"agree": 1, "disagree": 0}, "mean_difference": -0.21, "mean_absolute_difference_as_percent_of_the_mean_size": 27.8, "mean_absolute_difference_in_changes_between_members_as_percent_of_their_mean_size": 0.0}, "rev-vdW-DF2 against r²SCAN+rVV10": {"on_each_member's_sign": {"agree": 2, "disagree": 0}, "on_each_pair's_order": {"agree": 1, "disagree": 0}, "mean_difference": 0.18, "mean_absolute_difference_as_percent_of_the_mean_size": 23.8, "mean_absolute_difference_in_changes_between_members_as_percent_of_their_mean_size": 14.6}, "RPBE against r²SCAN+rVV10": {"on_each_member's_sign": {"agree": 1, "disagree": 1}, "on_each_pair's_order": {"agree": 1, "disagree": 0}, "mean_difference": 0.7, "mean_absolute_difference_as_percent_of_the_mean_size": 92.7, "mean_absolute_difference_in_changes_between_members_as_percent_of_their_mean_size": 14.6}}}]}